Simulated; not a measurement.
{"formula": "Ba4PbZr3O12", "space_group": "Im-3m", "property": "relaxed structure and formation energy", "method": {"name": "r²SCAN", "program": "our DFT code", "known_error": "On oxides and halides in our tests, it missed measured formation enthalpies by 0.07 eV per atom and volumes by 1% on average. Its competing phases and elements may have used any of our builds. Put on one zero, their energies agreed within 0.13 meV per atom in nine of ten, but about one magnetic run in fifty ended in another state."}, "notes": ["A learned potential took the relaxation's first steps, and DFT finished it. No distortion of lower symmetry was looked for, except any that an order of spins or orbitals brings, so the crystal may be unstable against one.", "The values with spin–orbit coupling rest on a further run, with no atom moved. All the others leave it out. In our tests on six compounds, our DFT code and VASP differed by 0.01 eV per atom on average in the coupling's effect on the formation energy.", "The hull is built from a list of measured and predicted phases of these elements, in the same method. Most of those were relaxed by a learned potential and then loosely by DFT, which in a few left the potential's cell as it was.", "In our tests the cohesive energies of 22 transition metals missed by 0.4 eV per atom on average, and a compound carries its elements' errors in proportion.", "Without spin–orbit coupling, which lowers free atoms of Tl, Pb, Bi and Po, the cohesive energy is too high.", "A label such as O1 counts that element's sites, in the structure's order.", "The formation energy is relative to bcc Ba, fcc Pb, ω-Zr (lower in r²SCAN than its usual form) and O₂ molecules.", "Our list of phases has no other structure of this formula, so none was compared.", "The gap in r²SCAN is typically 20 to 30% too narrow, by our tests."], "caution": "Some of these results are doubtful; see the notes after them.", "structure": {"cell": {"a": 8.445}, "sites": [["Ba", "8c", 0.25, 0.25, 0.25], ["Pb", "2a", 0, 0, 0], ["Zr", "6b", 0, 0.5, 0.5], ["O", "12d", 0.25, 0, 0.5], ["O", "12e", 0.2546, 0, 0]], "relaxed_in": "r²SCAN", "before_relaxation": {"source": "a calculated one from the Alexandria database", "space_group": "Im-3m", "cell": {"a": 8.551}, "sites": [["Ba", "8c", 0.25, 0.25, 0.25], ["Pb", "2a", 0, 0, 0], ["Zr", "6b", 0, 0.5, 0.5], ["O", "12d", 0.25, 0, 0.5], ["O", "12e", 0.2547, 0, 0]]}}, "values": {"formation_energy_eV_per_atom": -3.179, "energy_above_hull_meV_per_atom": 1, "cohesive_energy_eV_per_atom": 6.29, "band_gap_eV": 2.81, "density_g_per_cm3": 6.74, "volume_Å3_per_atom": 15.06, "magnetic_order": "none", "formation_energy_with_spin_orbit_eV_per_atom": -3.167, "band_gap_with_spin_orbit_eV": 2.84, "dimensions_of_bonding": 3, "is_polar": false, "nearest_neighbours_Å": {"Zr–O": 2.07, "Pb–O": 2.15, "Ba–O": 2.99}, "neighbours": {"Ba": "12 O at 2.99 Å [BaO₁₂ cuboctahedron]", "Pb": "6 O at 2.15 Å [PbO₆ octahedron]", "Zr": "6 O (2 at 2.07 and 4 at 2.11 Å) [ZrO₆ octahedron]", "O1": "2 Zr at 2.11 Å (180° apart) and 4 Ba at 2.99 Å", "O2": "1 Zr at 2.07 Å, 1 Pb at 2.15 Å (Zr–O–Pb 180°) and 4 Ba at 2.99 Å"}, "shortest_distances_of_other_pairs_Å": {"Ba–Pb": 3.66, "Ba–Zr": 3.66}, "lowest_mixture_of_other_formulas": [{"formula": "Ba3PbZr2O9", "space_group": "P-3m1", "share_of_atoms": 0.75, "formation_energy_eV_per_atom": -3.041, "structure_is_from": "Alexandria"}, {"formula": "BaZrO3", "space_group": "Pm-3m", "share_of_atoms": 0.25, "formation_energy_eV_per_atom": -3.596, "structure_is_from": "the Materials Project"}], "energy_above_that_mixture_meV_per_atom": 1}, "notes_on_the_results": {"notes": ["Through its 12 O, Ba shares faces with 6 Ba, 2 Pb and 6 Zr, and corners with 12 Ba. Through its 6 O, Pb shares faces with 8 Ba, and corners with 6 Zr. Through its 6 O, Zr shares faces with 8 Ba, and corners with 2 Pb and 4 Zr (Zr–O–Zr 180°).", "No moments survive from a start with parallel spins.", "Whether the band gap is direct is left open, since the calculated cell is nearly 4 copies of a smaller one, whose bands it folds together."]}, "run_times": {"relaxation_and_ground_state": ["The learned potential PET-MAD, first guess at the structure, which DFT may not use (20 atoms): 19 s on 4 vCPUs (AMD EPYC).", "Our DFT code, r²SCAN single point, 3 runs (20 atoms): from 9 s (3×3×3 k-mesh) to 22 s (5×5×5 k-mesh) on 4 vCPUs (Intel Xeon), summing to 51 s.", "Our DFT code, r²SCAN relaxation (20 atoms, 32 k-points, 5 steps): 35 s on 4 vCPUs (Intel Xeon).", "Our DFT code, r²SCAN single point with band energies, 2 runs (20 atoms, 32 k-points): 15 s (bands at 4 k-points) and 42 s (bands at 20 k-points) on 4 vCPUs (Intel Xeon).", "Our DFT code, r²SCAN+SOC single point with band energies (20 atoms, 3×3×3 k-mesh, bands at 5 k-points): 12 s on 16 vCPUs (Intel Xeon).", "Together these used 14 vCPU-minutes."]}}